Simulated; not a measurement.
{"step": "IrO(Cp)* → IrO* + (Cp)*", "abbreviations": {"Cp": "cyclopentadienyl, C5H5"}, "face": "Ir(211)", "about": "Part of a network of reactions for the thermal atomic layer deposition of Ir on itself. The slab was cut from the crystal at rev-vdW-DF2's lattice (a = 3.859 Å), and is 8.5 Å thick, with its lowest 50% of atoms held. It has (111) terraces three atoms wide, between (100) steps. In rev-vdW-DF2's tests of this slab with Cl, CO and an adatom, a finer k-mesh than the energies' moved an energy of adsorption by up to 0.008 eV (0.4%), a wider cell (where the site was the same) by 0.009 eV (0.5%), and more held layers by 0.02 eV (1.2%), where the percentages are of those energies' mean size.", "method": "Plane-wave PAW DFT in our DFT code. rev-vdW-DF2 made the structures and vibrations, from starts that learned potentials proposed, and r²SCAN+rVV10, optB88-vdW and RPBE are single points on those structures. optB88-vdW is close kin to rev-vdW-DF2, so their agreement shows little, and RPBE has no dispersion, so it binds large fragments too weakly. A star marks what is adsorbed. Each fragment is alone in its cell on a clean face, where a film that grows is crowded and rough. Energies are electronic, with no zero-point energy unless they say so. The slab is Ir72, with its lowest 36 atoms held, in a cell of 1.09 nm² by 25 Å, with a dipole correction. Its k-mesh is 2×2 shifted for structures and 3×3 shifted for energies, which are extrapolated from a Gaussian smearing of 0.2 eV. Each energy had a search for lower electronic states. rev-vdW-DF2's also tested for a magnet, and the other methods have spin only where it found one. Wavenumbers are with the slab held still, so by the reduced mass the stretch of a bond to one of its atoms is too low, by up to about half where that atom is much the lighter. Reactants and products are each at their lowest found, and apart, from runs that aren't among those timed here. Atoms count as bonded within 1.22 times the sum of their covalent radii plus 0.1 Å, and hollows of different stacking aren't told apart.", "search": "The learned potential PET-MAD began 32 scans, and refined the lowest, which it also tried at 24 other places. Another learned potential climbed from 32 copies of the lowest tops. DFT tried 3 of the lowest paths, and a lower one may exist. Moves between sites and conformers are taken to be faster than the step. One calculator jumped between all these structures, which is the likely cause of any warning on its trajectory's energy.", "known_errors": ["Against 15 barriers of small molecules on Ru, Rh, Ir and NiAl, derived from measurements (three are those of functionals that match molecular beams, one of them RPBE), the mean absolute error was 0.41 eV (46% of the mean size) in rev-vdW-DF2, 0.50 (55%) in r²SCAN+rVV10, 0.35 (39%) in optB88-vdW and 0.16 (18%) in RPBE. On average rev-vdW-DF2 put the 7 from the gas 0.56 eV (77%) too low, the 5 splittings on the surface 0.29 eV (31%) too low and the 3 recombinations 0.28 eV (22%) too high. In rev-vdW-DF2, 29 differences between them of over 0.2 eV (0.87 on average) were 58% off, and 86% had the right sign. So rev-vdW-DF2 missed our pass mark (0.2 eV and 25%, with differences under 50% off and 85% right in sign). RPBE met it. Trends between faces are barely tested. No measured case had a halogen, a precursor or a large ligand, or was on Mo or a silicide.", "In all 26 whole reactions that were checked against tabulated enthalpies (of metal halides, carbonyls and RuO₄), all four methods put the way from the gaseous precursor to the film too far uphill, by a mean 1.6 to 1.9 eV a molecule (47% to 57% of the mean size). Their spread doesn't show this error, and how it's shared among the steps is unknown.", "A random 162 steps were searched again on PET-MAD alone, about three times as hard and from another seed. In rev-vdW-DF2 its top was over 0.1 eV lower (about 14% of a typical barrier) in 24, and that much higher in 11. Only 10 of the lower ones were converged saddles that lead to the products, and those were at most 0.5 eV lower.", "As a test of the program alone, VASP made r²SCAN+rVV10 single points on the same structures for 1099 steps of smaller fragments without spin. Its barriers differed from our DFT code's by a mean 0.004 eV (0.6% of their mean size), and by at most 0.03."], "outcome": "On the lowest proposed path DFT found no saddle, and its start relaxed straight to the products. The top is no stationary point: DFT relaxed it with its reacting coordinates held where PET-MAD's path was highest, and with springs on any other bond within the adsorbate that was about to part.", "top_above_the_reactants_eV": {"rev-vdW-DF2": -0.08, "r²SCAN+rVV10": -0.07, "optB88-vdW": -0.05, "RPBE": 0.02, "range": "0.10 eV, of values near zero (0.03 eV without RPBE)"}, "reaction_energy_eV": {"rev-vdW-DF2": -1.02, "r²SCAN+rVV10": -1.02, "optB88-vdW": -1.01, "RPBE": -1.21, "range": "0.20 eV, 19% of their mean size (0.01 eV without RPBE)", "signs": "agree"}, "rates": {"about": "By transition-state theory, at kT/h over the highest in free energy of the top and the two sides, with no tunnelling, diffusion or count of equivalent paths. Where two fragments meet, a constant is per site, and is to be multiplied by both coverages. The adsorbate's atoms vibrate harmonically on a rigid slab, with imaginary modes and those under 50 cm⁻¹ raised to that, which understates the entropy of what is loosely bound.", "°C": [200, 300, 400], "forward": {"rev-vdW-DF2_zero_point_change_to_the_top_eV": -0.07, "rev-vdW-DF2_prefactor_over_the_top_at_300_°C_per_s": "2.6e+12", "log10_rate_constant_per_s": {"rev-vdW-DF2": [13.0, 13.1, 13.1], "r²SCAN+rVV10": [13.0, 13.1, 13.1], "optB88-vdW": [13.0, 13.1, 13.1], "RPBE": [12.9, 12.8, 12.8], "range": [0.1, 0.3, 0.3], "range_without_RPBE": [0.0, 0.0, 0.0]}}, "backward": {"rev-vdW-DF2_zero_point_change_to_the_top_eV": -0.06, "rev-vdW-DF2_prefactor_over_the_top_at_300_°C_per_s": "1.8e+12", "log10_rate_constant_per_s": {"rev-vdW-DF2": [1.9, 3.9, 5.3], "r²SCAN+rVV10": [1.9, 3.9, 5.3], "optB88-vdW": [2.1, 4.0, 5.4], "RPBE": [-0.2, 2.0, 3.5], "range": [2.3, 2.0, 1.9], "range_without_RPBE": [0.2, 0.1, 0.1]}}}, "in_rev-vdW-DF2": {"apart": {"IrO(Cp)*": "Ir to 5 Ir; C to 1 Ir (×4); O to 1 Ir", "IrO*": "Ir to 5 Ir", "(Cp)*": "C to 1 Ir (×5)"}, "along_the_path": {"top": {"eV_against_the_top_on_the_structures_mesh": 0.0, "parting_Ir1–C10_Å": 2.26, "bonded": "Ir to 5 Ir; C to 1 Ir (×4); O to 2 Ir"}, "after": {"eV_against_the_top_on_the_structures_mesh": -0.51, "parting_Ir1–C10_Å": 3.03, "bonded": "Ir to 5 Ir; C to 1 Ir (×5); O to 2 Ir"}}, "at_the_top": {"bonds_to_the_slab_Å": {"Ir1–Ir(s)": [2.63, 2.64, 2.64, 2.77, 2.77], "C2–Ir(s)": [2.2], "C4–Ir(s)": [2.19], "C6–Ir(s)": [2.19], "C8–Ir(s)": [2.2], "O12–Ir(s)": [2.05, 2.05]}, "own_bonds_Å": {"C2–C4": 1.44, "C4–C6": 1.48, "C6–C8": 1.44, "Ir1–C10": 2.26, "C2–C10": 1.52, "C8–C10": 1.52, "Ir1–O12": 2.05}, "bader_charge_e": -0.75, "bader_charges_e": {"Ir1": 0.28, "C2": -0.09, "C4": -0.09, "C6": -0.09, "C8": -0.09, "C10": -0.17, "O12": -0.81}, "work_function_eV": {"clean": 5.53, "with_it": 4.67}, "d_band_centre_of_the_bonded_atoms_when_clean_eV": -2.05, "largest_move_of_a_slab_atom_Å": 0.14, "wavenumbers_cm-1": "51 76 123 139 164 214 216 317 339 364 393 482 501 565 731 736 783 801 817 893 900 921 924 964 1013 1041 1128 1217 1283 1304 1342 2667 3077 3080 3092 3102", "structure_Å": "Ir1 0.00 0.00 0.83; C2 2.81 1.57 1.89; H3 3.32 0.66 2.21; C4 3.31 2.89 2.18; H5 4.23 3.10 2.72; C6 2.17 3.82 2.18; H7 2.19 4.77 2.72; C8 0.97 3.07 1.89; H9 -0.02 3.38 2.21; C10 1.29 1.58 1.79; H11 0.87 1.06 2.70; O12 -1.21 -1.48 1.56; Ir(s) -1.11 0.88 -1.40; Ir(s) 1.08 -0.91 -1.40; Ir(s) 1.34 1.64 -0.72; Ir(s) -2.52 -0.89 0.11; Ir(s) -0.36 -2.65 0.11; Ir(s) 3.76 2.40 0.09; Ir(s) 1.60 4.16 0.09"}}, "notes": ["In rev-vdW-DF2, r²SCAN+rVV10, optB88-vdW the top lies below the reactants or the products, so the barrier is only the rise to the higher of those."], "notes_on_the_results": {"doubts": ["IrO(Cp)* has a ring that lies on the slab, and holds its Ir by only one carbon, so it's well on the way to splitting."]}, "run_times": ["a search for a fragment's poses with the learned potential PET-MAD (84 atoms): 723 s on 16 vCPUs (AMD EPYC).", "a search for a step's saddles with the learned potential PET-MAD (84 atoms): 927 s on 16 vCPUs (AMD EPYC).", "rev-vdW-DF2 search for a saddle and its ends in our DFT code, with the learned potential PET-MAD choosing the steps, 2 runs (84 atoms): 1,371 to 1,796 s each on 16 vCPUs (AMD EPYC, Intel Xeon).", "rev-vdW-DF2 relaxation of a slab in our DFT code (72 atoms): 37 s on 16 vCPUs (AMD EPYC).", "rev-vdW-DF2 single point on a slab in our DFT code, with a search for lower electronic states, 3 runs (72 to 84 atoms): 23 to 688 s each on 16 vCPUs (AMD EPYC, Intel Xeon).", "r²SCAN+rVV10 single point on a slab in our DFT code, with a search for lower electronic states, 2 runs (72 to 84 atoms): 120 to 202 s each on 16 vCPUs (AMD EPYC).", "optB88-vdW single point on a slab in our DFT code, with a search for lower electronic states, 2 runs (72 to 84 atoms): 48 to 73 s each on 16 vCPUs (AMD EPYC).", "RPBE single point on a slab in our DFT code, with a search for lower electronic states, 2 runs (72 to 84 atoms): 37 to 80 s each on 16 vCPUs (AMD EPYC, Intel Xeon).", "searches for saddles and their ends with a learned potential, and not DFT (84 atoms): 28 s on one shared H100.", "rev-vdW-DF2 force constants of an adsorbate by finite differences in our DFT code, 2 runs (84 atoms): 766 to 1,286 s each on 16 vCPUs (AMD EPYC, Intel Xeon)."]}